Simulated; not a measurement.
{"formula": "KPmIn2I6", "space_group": "R3", "property": "effective masses", "method": {"name": "r²SCAN+rVV10 without spin–orbit coupling or phonons, as the bare bands' conductivity masses, averaged over each edge's carriers at 300 K", "program": "Our DFT code and BoltzTraP2 26.3.1", "known_error": "We have no test with 4f electrons in the core, and in our tests against HSE06 with spin–orbit coupling, r²SCAN's mean masses were 8% off for the electrons of 12 semiconductors and 13% off for the holes of nine, which were mostly too light."}, "notes": ["A carrier's mass is the harmonic mean over directions.", "The distance to the next band is the least at one k-point, among the states within 0.1 eV of the edge.", "Spin–orbit coupling on its heavy atoms can change the masses markedly.", "Real 4f levels, which are left out, can lie within the gap, and then take the place of a band edge.", "Coordinates of k are in the reciprocal axes of the conventional cell.", "The remaining notes are on the crystal's structure and ground state.", "Pm is calculated as trivalent, with its 4f electrons held in the core, so their moment and levels are left out. Its PAW file is pslibrary's, regenerated with an added f projector that was set by agreement with VASP.", "The gap in r²SCAN+rVV10 is usually too narrow, but the 4f levels that are left out, above all Pr's and Tb's, can really lie inside a wide gap, and make the real one narrower still.", "The ground state's values with spin–orbit coupling are our DFT code's without it, plus the changes that VASP finds in r²SCAN, since our DFT code can't add it with our PAW files that hold 4f electrons in the core."], "caution": "The crystal's structure or ground state is in some doubt; see the notes after the results.", "values": {"electron_mass_mₑ": 2.7, "electron_masses_by_direction_mₑ": {"in the ab plane": 3.5, "along c": 1.9}, "electron_density_of_states_mass_mₑ": 4.6, "effective_density_of_conduction_states_at_300_K_per_cm3": 2.5e+20, "conduction_bottom_at": "zone-boundary point k = (0.5, 0, 0.5)", "distance_to_the_next_conduction_band_eV": 0.0, "hole_mass_mₑ": 1.0, "hole_masses_by_direction_mₑ": {"in the ab plane": 0.85, "along c": 1.8}, "hole_density_of_states_mass_mₑ": 1.0, "effective_density_of_valence_states_at_300_K_per_cm3": 2.5e+19, "valence_top_at": "Γ", "distance_to_the_next_valence_band_eV": 0.55}, "structure": {"cell": {"a": 8.624, "c": 21.13}, "sites": [["K", "3a", 0, 0, 0], ["Pm", "3a", 0, 0, 0.4855], ["In", "3a", 0, 0, 0.2787], ["In", "3a", 0, 0, 0.7959], ["I", "9b", 0.0101, 0.3926, 0.2301], ["I", "9b", 0.0487, 0.6609, 0.0595]], "relaxed_in": "r²SCAN+rVV10", "starting_structure": "a calculated one from the Alexandria database"}, "ground_state": {"method": "r²SCAN+rVV10", "program": "our DFT code", "energy_above_hull_meV_per_atom": 67, "magnetic_order_without_4f_moments": "none"}, "notes_on_the_results": {"notes": ["The remaining notes are on the crystal's structure and ground state.", "The crystal's relaxation moved far from the starting structure."]}, "run_times": {"this_property": ["Our DFT code, r²SCAN+rVV10 single point with band energies (10 atoms, 3×3×3 k-mesh, bands at 23 k-points): 30 s on 4 vCPUs (Intel Xeon).", "Our DFT code, r²SCAN+rVV10 single point with band energies, 4 runs (10 atoms, 3×3×3 k-mesh): from 15 s (bands at 261 k-points) to 57 s (bands at 320 k-points) on 16 vCPUs, summing to 2.3 min.", "BoltzTraP2, band interpolation and Boltzmann transport (10 atoms, 5 bands, 432 irreducible k-points): 3 s on 4 vCPUs (Intel Xeon).", "Together these used 40 vCPU-minutes."]}}